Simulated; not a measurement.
{"formula": "Sr2GaTaO6", "space_group": "I4/m", "property": "point defect", "of": {"defect": "Si on Ga's site"}, "method": {"name": "HSE06 supercell at one k-point, with the atoms held where r²SCAN left them after a search in PBEsol, and corrected for its size", "program": "VASP 6.6.1, with our DFT code for the band gap and the permittivities, and pydefect 0.10.1 for the correction", "known_error": "Twenty donors' levels were 0.13 eV from measured ones on average, but the eight deeper than 0.1 eV were 0.3 off and the worst 1.2."}, "notes": ["Charges from +1 to −1 were calculated, in a supercell of 60 atoms whose images lie 9.6 Å apart. There, at one mean-value k-point, away from Γ, VASP relaxed nine defect structures with PBEsol, and then, with r²SCAN, the best at each charge that the defect held. A relaxation stops, often at its first step in the second functional, once it is predicted to gain under 4 meV more in the first or 8 meV in the second, and that gain is counted. One that runs out of steps may have up to 50 meV left. The size correction (after Kumagai and Oba) uses a static permittivity of 25 to 27 by axis.", "Only the nearest neighbours are listed, so longer bonds may be left out.", "In such a compound of Ta, HSE06's gap may be too wide as well as too narrow, and the levels' depths err with it.", "The remaining notes are on the crystal's structure and ground state.", "In a wide-gap oxide of Ti, V, Nb, Ta, Mo or W, the gap in r²SCAN is typically 0 to 15% below the measured edge of absorption, by our tests.", "With spin–orbit coupling a gap in r²SCAN is usually too narrow, so it needn't be nearer the real one than the gap without."], "caution": "Some of these results are doubtful; see the notes after them.", "values": {"host_band_gap_eV": 5.66, "stable_charges": [1, 0], "further_charges_may_be_stable": true, "transition_levels": [{"charges": "+1/0", "above_valence_band_eV": null, "below_conduction_band_eV": null}]}, "structure": {"cell": {"a": 5.561, "c": 7.927}, "sites": [["Sr", "4d", 0, 0.5, 0.25], ["Ga", "2a", 0, 0, 0], ["Ta", "2b", 0, 0, 0.5], ["O", "4e", 0, 0, 0.2503], ["O", "8h", 0.2222, 0.2777, 0]], "relaxed_in": "r²SCAN", "starting_structure": "a measured one from the Crystallography Open Database"}, "ground_state": {"method": "r²SCAN", "program": "our DFT code", "energy_above_hull_meV_per_atom": 0, "magnetic_order": "none"}, "notes_on_the_results": {"notes": ["VASP then ran HSE06 on two of the defect's structures and on the perfect cell, with the atoms held. Those are the states that were stable in r²SCAN or might become so, and the hybrid hasn't tested any other charge. The valence-band top is the perfect cell's highest level, moved by r²SCAN's step from its k-point to the true top, and the gap of 5.7 eV is HSE06's by our DFT code. These values leave out spin–orbit coupling, which narrows the ground state's gap by 0.11 eV.", "As the Fermi level rises through the gap, the defect's charge goes from +1 to 0. (+1/0) isn't settled: at a charge of 0, the study in r²SCAN, with self-interaction taken out, traps its electron, and the hybrid binds it less than that study does, and by under 0.6 eV if at all, on a structure from that study. It isn't known whether the defect can turn negative.", "Counting from the valence-band top, the study from r²SCAN's energies, in the same gap, has (+1/0) at 4.85 eV. That study's energy at a charge of 0 isn't plain r²SCAN's, whose self-interaction tends to spread a carrier. The trapped electron's energy is taken from its orbital, as calculated in the same structure without that carrier.", "At a charge of +1, it has 6 O at 1.82 to 1.86 Å, where Ga had 6 O at 1.98 Å.", "With self-interaction taken out, the study in r²SCAN traps an electron 0.81 eV from the conduction-band bottom, at a charge of 0. Methods can differ by half an eV or more on such a carrier, even on one structure.", "At a charge of −1 the extra electrons spread widely from each of the search's usual starting structures that settled in PBEsol, whose conduction band lies too low. So three distorted starting structures were relaxed again at a k-point where that band lies 0.06 eV higher. None gave a settled structure with those electrons localised in the gap. A DX centre isn't ruled out.", "These further numbers aren't settled. A state at a charge of 0 isn't counted, since a carrier is bound less than in r²SCAN with its self-interaction taken out. If it is counted, then by HSE06's own states, at +1 and 0, (+1/0) lies 0.44 eV below the conduction-band bottom.", "No starting structure put a second electron into the first one's distortion, so a state with two may lie lower than any here, which would deepen its level or add one."]}, "run_times": {"this_property": ["Our DFT code, HSE06 single point with band energies (10 atoms, 4×4×4 k-mesh, bands at 3 k-points): 24 s on 16 vCPUs (AMD EPYC).", "Our DFT code, r²SCAN single point with band energies (10 atoms, 6×6×6 k-mesh, bands at 4 k-points): 11 s on 4 vCPUs (AMD EPYC).", "Our DFT code, r²SCAN DFPT Γ-point phonons, permittivity and Born charges with their ground state (10 atoms, 4×4×4 k-mesh, further k-points of its own for the field's response): 21 s on 16 vCPUs (Intel Xeon).", "pydefect, finite-size charge corrections, 16 runs: 2 to 3 s each on 4 vCPUs (AMD EPYC), summing to 37 s.", "Its runs, timed or not, include those on the perfect crystal, and the semilocal search for the defect's structures."]}}